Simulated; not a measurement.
{"formula": "ScRhSn", "space_group": "P6_3/mmc", "property": "orbital make-up of the electronic states", "method": {"name": "r²SCAN, with Löwdin's projections of the states", "program": "our DFT code", "known_error": "In our tests on 61 crystals, our DFT code and VASP agreed within 0.05 eV on a centre and 1 point on a share nine times in ten, but another choice of orbitals often changes a share by 10 to 60% of itself, and typically moves a centre by 0.1 eV, or by 0.3 for an early metal's d and 0.7 for a metal's p."}, "notes": ["Our DFT code projects the states on free atoms' orbitals, made orthogonal by Löwdin's method, and our own script averages over energy, so counts and shares are approximate.", "A shell's centre is the mean energy of the middle 80% of its filled states, over all its element's atoms, and its marks are the means around their 10% and 90% points. Its count includes its share of the bonds, so a formally empty shell has one too.", "Energies are from the Fermi level, and states are counted down to −12 eV, or −17 for Sc 3d, Sn 5s and Sn 5p. A shell may have gaps between its marks, so its centre is a mean and needn't be a level. Weight in a distant band can pull a mark far out, and the centre too.", "Densities of states are of both spins, and are converged to about 5%, except beside narrow peaks and in dips. Those at the Fermi level are averaged over about 0.1 eV, so beside a steep edge they take in its tail.", "The rest of the states lies in shells that aren't named, such as most elements' outer s, or in no orbital, as between the atoms. Most metals' empty p shells aren't projected on, so their neighbours' counts and shares take in part of that weight.", "The d shell of Sc is wide enough to take in part of the neighbours' states, so its weight in the filled states and at the Fermi level can be too high.", "These states are calculated without spin–orbit coupling, which would split Sn 5p."], "structure": {"cell": {"a": 4.594, "c": 6.064}, "sites": [["Sc", "2a", 0, 0, 0], ["Rh", "2c", "1/3", "2/3", 0.25], ["Sn", "2d", "1/3", "2/3", 0.75]], "relaxed_in": "r²SCAN", "starting_structure": "a calculated one from the Alexandria database"}, "values": {"filled_shells": {"Sc 3d": {"electrons_per_atom": 1.8, "centre_eV": -2.18, "lower_mark_eV": -5.7, "upper_mark_eV": -0.5}, "Rh 4d": {"electrons_per_atom": 8.5, "centre_eV": -2.48, "lower_mark_eV": -4.0, "upper_mark_eV": -1.2}, "Sn 5s": {"electrons_per_atom": 1.4, "centre_eV": -8.18, "lower_mark_eV": -9.2, "upper_mark_eV": -4.6}, "Sn 5p": {"electrons_per_atom": 2.9, "centre_eV": -3.23, "lower_mark_eV": -5.0, "upper_mark_eV": -0.8}}, "states_at_the_fermi_level_per_eV_per_atom": 0.42, "mean_states_per_eV_per_atom_in_ranges_from_the_fermi_level": {"−1.5 to 0 eV": 0.68, "−0.3 to 0 eV": 0.42, "0 to 0.3 eV": 0.41, "0 to 1.5 eV": 0.62}, "shares_at_the_fermi_level_percent": {"Rh 4d": 34, "Sc 3d": 34, "Sn 5p": 23, "Sn 5s": 2, "the rest": 7}, "states_at_the_fermi_level_per_eV_per_atom_of_its_element": {"Sc 3d": 0.42, "Rh 4d": 0.43, "Sn 5s": 0.023, "Sn 5p": 0.29}}, "ground_state": {"method": "r²SCAN", "program": "our DFT code", "energy_above_hull_meV_per_atom": 38, "magnetic_order": "none"}, "notes_on_the_results": {"notes": ["Within 1.5 eV of the Fermi level the density of states, per eV and atom and averaged over about 0.1 eV, is highest (1.27) at the lower end of that range. Within 1.5 eV of the Fermi level it is lowest (0.41) at +0.15 eV.", "The remaining notes are on the crystal's structure and ground state.", "Another structure of this formula, one built by analogy with a form of LuRhSn, in space group P-62m, lies 38 meV per atom below the crystal."]}, "run_times": {"this_property": ["Our DFT code, r²SCAN single point with density of states (6 atoms, 486 k-points, 3,179-point k-mesh for the density of states): 38 s on 4 vCPUs (Intel Xeon)."]}}